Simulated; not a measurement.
{"formula": "GaS", "space_group": "P6_3/mmc", "property": "relaxed structure and formation energy", "method": {"name": "r²SCAN+rVV10", "program": "dft", "known_error": "On layered crystals in our tests, it missed measured formation enthalpies by 0.08 eV per atom and volumes by 1.9% on average. Its competing phases and elements may have used one too. Put on one zero, their energies agreed within 0.13 meV per atom in nine of ten, but about one magnetic run in fifty ended in another state."}, "notes": ["A learned potential took the relaxation's first steps, and DFT finished it. No distortion of lower symmetry was looked for, except any that an order of spins or orbitals brings, so the crystal may be unstable against one.", "The hull is built from a list of measured and predicted phases of these elements, in the same method. Most of those were relaxed by a learned potential and then loosely by DFT, which in a few left the potential's cell as it was.", "The formation energy is relative to α-Ga and orthorhombic S₈.", "The gap in r²SCAN+rVV10 is typically 20 to 30% too narrow, by our tests."], "values": {"formation_energy_eV_per_atom": -0.774, "energy_above_hull_meV_per_atom": 0, "cohesive_energy_eV_per_atom": 3.83, "band_gap_eV": 1.86, "gap_is_direct": false, "least_direct_gap_eV": 2.24, "density_g_per_cm3": 3.91, "volume_Å3_per_atom": 21.59, "magnetic_order": "none", "dimensions_of_bonding": 2, "is_polar": false, "nearest_neighbours_Å": {"Ga–S": 2.33}, "neighbours": {"Ga": "3 S at 2.33 Å and 1 Ga at 2.44 Å [GaS₃, with angles of 101°]", "S": "3 Ga at 2.33 Å"}, "lowest_mixture_of_other_formulas": [{"formula": "Ga7S10", "space_group": "R32", "share_of_atoms": 0.85, "formation_energy_eV_per_atom": -0.803, "structure_is_by_analogy": true}, {"formula": "Ga", "share_of_atoms": 0.15}], "energy_above_that_mixture_meV_per_atom": -92}, "measured": ["Measured at an unlisted temperature: a = 3.585 Å and c = 15.500 Å (Wyckoff, Crystal Structures, volume 1, 1963; COD 9008966). The relaxed volume is 0.1% larger. In the measured cell, the relaxed fractional coordinates put every atom within 0.05 Å of its measured place.", "The measured enthalpy of formation is −1.09 eV per atom, at 298 K, taken here to be of the form with space group P6_3/mmc (quoted by Stevanović et al., Physical Review B, 2012).", "The measured band gap is 2.59 eV, an indirect gap, at 77 K, taken here to be of the form with space group P6_3/mmc (quoted by Cardona et al., arXiv:2211.03366, 2022).", "The measured least direct gap is 2.92 eV, from a resonance 0.39 eV broad, at 295 K, by modulated reflectance, on a Bridgman-grown crystal (Zelewski and Kudrawiec, Scientific Reports, 2017).", "The measured pressure of the first change of structure is about 2 GPa, by x-ray diffraction, to another stacking of the layers (quoted by Cherednichenko et al., arXiv:1801.06685, 2018).", "The measured melting point is 1235 K (quoted by Wang et al., arXiv:2601.11899, 2026).", "The measured standard entropy is 28.55 J/(K·mol of atoms), at 298 K (quoted by Gutiérrez et al., ACS Applied Nano Materials, 2023).", "The measured thermal conductivity of the lattice is 10 W/(m K), in the basal plane, at room temperature, on a bulk sample (quoted by Wickramaratne et al., arXiv:1412.2090, 2014).", "The measured highest Raman-active phonon that isn't an LO mode is 359 cm⁻¹, by Raman spectroscopy, on an as-grown crystal (Aitzhanov et al., Materials, 2022).", "The measured static permittivity is 8.63, a mean over directions (quoted by Petousis et al., Scientific Data, 2017).", "The measured static permittivity is 10.6, in the basal plane, at 295 K, from a fit to far-infrared transmission, on a single crystal (Kuroda and Nishina, Physical Review B, 1979).", "The measured electronic permittivity is 7.2, in the basal plane, at 295 K, by far-infrared transmission, on a single crystal (Kuroda and Nishina, Physical Review B, 1979).", "The measured elastic constants are C₁₁ = 122 GPa, C₃₃ = 38 GPa, C₄₄ = 9.8 GPa and C₆₆ = 44.3 GPa, by Brillouin scattering, on a single crystal (quoted by Paulo-Wach et al., Applied Physics Letters, 2025).", "The measured elastic constant C₁₂ is 33 GPa, at room temperature, by ultrasound propagation (quoted by Abdullaev, 2006).", "The measured elastic constant C₁₃ is 15 GPa, at room temperature, by ultrasound (quoted by Abdullaev, 2006).", "A measured enthalpy of formation is usually for about 298 K, and from the elements in their standard states. It includes zero-point motion and the heat that the compound and its elements take up from 0 K, which a calculated formation energy leaves out.", "A measured gap includes the effects of vibrations and of spin–orbit coupling, which usually narrow it, and an optical one is lower again by the exciton's binding. Where the gap is indirect, a value that isn't said to be direct or indirect may be the lowest direct gap.", "Measured: band gap 2.53 eV (beta polytype, hexagonal, 300 K, photomodulated reflectance).", "Measured: band gap 2.5 eV.", "Measured: density 3.86 g/cm³ (298 K).", "Measured: density 3.86 g/cm³ (hexagonal (lamellar)).", "Measured: formation enthalpy -46.4 kcal/mol (298 K, combustion calorimetry).", "Measured: formation enthalpy -209.3 kJ/mol, or -1.085 eV/atom (298 K).", "Measured: smallest direct gap 3.05 eV (hexagonal).", "Measured: smallest direct gap 3.05 eV.", "Measured: volume 21.57 Å³/atom (diffraction)."], "structure": {"cell": {"a": 3.579, "c": 15.566}, "sites": [["Ga", "4f", "1/3", "2/3", 0.1717], ["S", "4f", "1/3", "2/3", 0.6029]], "relaxed_in": "r²SCAN+rVV10", "before_relaxation": {"source": "a measured one from the Crystallography Open Database", "space_group": "P6_3/mmc", "cell": {"a": 3.585, "c": 15.5}, "sites": [["Ga", "4f", "1/3", "2/3", 0.17], ["S", "4f", "1/3", "2/3", 0.6]]}}, "notes_on_the_results": {"notes": ["Through its 3 S, Ga shares corners with 6 Ga (Ga–S–Ga 101°).", "The strongest bonds, judged by their lengths, form layers, and the shortest contact between those is S–S at 3.81 Å.", "Another structure of this formula, one built by analogy with a form of GaSe, in space group R3m, is level with the crystal, and has nearly the same volume.", "The relaxed crystal is itself among the listed phases, one from the Materials Project, and the Materials Project or the COD lists a sample in its space group.", "No moments survive from a start with parallel spins.", "The band gap is indirect, from Γ to M. The least direct gap lies at Γ."]}, "run_times": {"relaxation_and_ground_state": ["r²SCAN+rVV10 single point (8 atoms, 98 k-points, spin-polarised): 8 s on 4 vCPUs (AMD EPYC).", "r²SCAN+rVV10 relaxation (8 atoms, 98 k-points, 7 steps): 11 s on 4 vCPUs (AMD EPYC).", "r²SCAN+rVV10 relaxation (8 atoms, 363 k-points, 4 steps): 10 s on 16 vCPUs (Intel Xeon).", "r²SCAN+rVV10 single point with band energies, 2 runs (8 atoms, 98 k-points): 5 s (bands at 8 k-points) and 7 s (bands at 53 k-points) on 4 vCPUs (AMD EPYC).", "Together these used 4.7 vCPU-minutes."]}}